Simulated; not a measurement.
{"formula": "AuGe2", "space_group": "Pnnm", "property": "relaxed structure and formation energy", "method": {"name": "r²SCAN", "program": "our DFT code", "known_error": "On alloys and other crystals with few anions or none in our tests, it missed measured formation enthalpies by 0.05 eV per atom and volumes by 1.5% on average. Its competing phases and elements may have used any of our builds. Put on one zero, their energies agreed within 0.13 meV per atom in nine of ten, but about one magnetic run in fifty ended in another state."}, "notes": ["A learned potential took the relaxation's first steps, and DFT finished it. No distortion of lower symmetry was looked for, except any that an order of spins or orbitals brings, so the crystal may be unstable against one.", "The values with spin–orbit coupling rest on a further run, with no atom moved. All the others leave it out. In our tests on six compounds, our DFT code and VASP differed by 0.01 eV per atom on average in the coupling's effect on the formation energy.", "The hull is built from a list of measured and predicted phases of these elements, in the same method. Most of those were relaxed by a learned potential and then loosely by DFT, which in a few left the potential's cell as it was.", "In our tests the cohesive energies of 22 transition metals missed by 0.4 eV per atom on average, and a compound carries its elements' errors in proportion.", "The states at the Fermi level are averaged over about 0.1 eV.", "The formation energy is relative to fcc Au and diamond Ge."], "structure": {"cell": {"a": 5.201, "b": 6.435, "c": 3.563}, "sites": [["Au", "2a", 0, 0, 0], ["Ge", "4g", 0.1763, 0.3696, 0]], "relaxed_in": "r²SCAN", "before_relaxation": {"source": "a calculated one from the Alexandria database", "space_group": "Pnnm", "cell": {"a": 5.383, "b": 6.549, "c": 3.49}, "sites": [["Au", "2a", 0, 0, 0], ["Ge", "4g", 0.1718, 0.3686, 0]]}}, "values": {"formation_energy_eV_per_atom": 0.083, "energy_above_hull_meV_per_atom": 83, "cohesive_energy_eV_per_atom": 3.64, "band_gap_eV": 0.0, "states_at_fermi_level_per_eV_per_atom": 0.26, "unenhanced_sommerfeld_coefficient_mJ_per_K2_per_mol_of_atoms": 0.61, "density_g_per_cm3": 9.53, "volume_Å3_per_atom": 19.87, "magnetic_order": "none", "formation_energy_with_spin_orbit_eV_per_atom": 0.054, "band_gap_with_spin_orbit_eV": 0.0, "states_at_fermi_level_with_spin_orbit_per_eV_per_atom": 0.26, "dimensions_of_bonding": 3, "is_polar": false, "nearest_neighbours_Å": {"Ge–Ge": 2.49, "Au–Ge": 2.55}, "neighbours": {"Au": "6 Ge (2 at 2.55 and 4 at 2.59 Å) [octahedron, angles 86 to 94°]", "Ge": "1 Ge at 2.49 Å and 3 Au (1 at 2.55 and 2 at 2.59 Å)"}, "shortest_distances_of_other_pairs_Å": {"Au–Au": 3.56}, "lowest_mixture_of_other_formulas": [{"formula": "Ge", "share_of_atoms": 0.667}, {"formula": "Au", "share_of_atoms": 0.333}], "energy_above_that_mixture_meV_per_atom": 83}, "notes_on_the_results": {"notes": ["Another structure of this formula, one built by analogy with a form of AuSn₂, in space group Pbca, lies 6 meV per atom above the crystal.", "No lower state came from starting with parallel spins."]}, "run_times": {"relaxation_and_ground_state": ["The learned potential PET-MAD, first guess at the structure, which DFT may not use (6 atoms): 21 s on 4 vCPUs (AMD EPYC).", "Our DFT code, r²SCAN single point, 5 runs (6 atoms): from 8 s (72 k-points, spin-polarised) to 17 s (756 k-points) on 4 vCPUs (AMD EPYC), summing to 57 s.", "Our DFT code, r²SCAN relaxation (6 atoms, 320 k-points, 5 steps): 19 s on 4 vCPUs (AMD EPYC).", "Our DFT code, r²SCAN relaxation (6 atoms, 756 k-points, 11 steps): 21 s on 16 vCPUs (AMD EPYC).", "Our DFT code, r²SCAN single point with band energies (6 atoms, 360 k-points, bands at 310 k-points): 8 s on 16 vCPUs (AMD EPYC).", "Our DFT code, r²SCAN single point with density of states (6 atoms, 192 k-points, 1,536-point k-mesh for the density of states): 15 s on 4 vCPUs (AMD EPYC).", "Our DFT code, r²SCAN+SOC single point with density of states (6 atoms, 192 k-points, 1,536-point k-mesh for the density of states): 24 s on 16 vCPUs (AMD EPYC).", "Together these used 22 vCPU-minutes."]}}